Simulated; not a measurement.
{"formula": "C22H36CoN6O12", "space_group": "P-1", "property": "magnetic ground state among collinear orders", "method": {"name": "r²SCAN+rVV10", "program": "dft", "known_error": "On insulators without a U in our tests, it told rightly whether a magnet has a net moment or is an antiferromagnet in 124 of 135, missed measured ordered moments by 0.4 μB on average, and gave an order to 9 of 22 that really have none. Its competing phases and elements may have used any of our builds. Put on one zero, their energies agreed within 0.13 meV per atom in nine of ten, but about one magnetic run in fifty ended in another state."}, "notes": ["The moments are spins alone, and a site's is that within a sphere whose radius is about 0.4 of its atom's shortest bond.", "A label such as O2 counts that element's sites, in the structure's order.", "Without a U, the gap in r²SCAN+rVV10 of a compound with moments on an open d shell can be several times too narrow."], "caution": "Some of these results are doubtful; see the notes after them.", "structure": {"cell": {"a": 7.074, "b": 9.198, "c": 10.976, "alpha": 75.36, "beta": 84.54, "gamma": 68.43}, "sites": [["N", "2i", 0.1409, 0.7531, 0.0466], ["N", "2i", 0.3094, 0.493, 0.1051], ["N", "2i", 0.3815, 0.0171, 0.6297], ["H", "2i", 0.0097, 0.6431, 0.3414], ["H", "2i", 0.0736, 0.5986, 0.7761], ["H", "2i", 0.0641, 0.0929, 0.6303], ["H", "2i", 0.101, 0.5648, 0.5645], ["H", "2i", 0.198, 0.7174, 0.4947], ["H", "2i", 0.18, 0.1067, 0.4783], ["H", "2i", 0.1934, 0.9156, 0.5773], ["H", "2i", 0.2051, 0.4549, 0.3661], ["H", "2i", 0.2565, 0.7789, 0.2558], ["H", "2i", 0.3105, 0.1019, 0.9383], ["H", "2i", 0.3239, 0.2415, 0.6705], ["H", "2i", 0.3609, 0.515, 0.5296], ["H", "2i", 0.3926, 0.9134, 0.9551], ["H", "2i", 0.4032, 0.3842, 0.1622], ["H", "2i", 0.3798, 0.115, 0.2509], ["H", "2i", 0.4265, 0.2224, 0.5176], ["H", "2i", 0.4578, 0.5899, 0.2819], ["H", "2i", 0.4172, 0.8758, 0.3469], ["Co", "1a", 0, 0, 0], ["C", "2i", 0.0143, 0.7877, 0.8409], ["C", "2i", 0.1299, 0.6828, 0.9527], ["C", "2i", 0.1704, 0.5812, 0.366], ["C", "2i", 0.1936, 0.0345, 0.575], ["C", "2i", 0.2097, 0.5954, 0.4955], ["C", "2i", 0.2348, 0.5188, 0.9884], ["C", "2i", 0.251, 0.6352, 0.1378], ["C", "2i", 0.2641, 0.3893, 0.924], ["C", "2i", 0.2952, 0.651, 0.2618], ["C", "2i", 0.4302, 0.1601, 0.6168], ["C", "2i", 0.4875, 0.8804, 0.7081], ["O", "2i", 0.0077, 0.2751, 0.248], ["O", "2i", 0.0632, 0.0656, 0.165], ["O", "2i", 0.1832, 0.4306, 0.8165], ["O", "2i", 0.2774, 0.0115, 0.9242], ["O", "2i", 0.3638, 0.2473, 0.9803], ["O", "2i", 0.446, 0.7561, 0.7327]], "relaxed_in": "r²SCAN+rVV10", "starting_structure": "a measured one from the Crystallography Open Database"}, "values": {"magnetic_order": "ferromagnetic", "kind_of_order_is_decided_in_this_method": false, "net_moment_μB_per_formula_unit": 3.0, "magnetisation_T": 0.054, "site_moments_μB": {"Co": 2.59, "O2": 0.03}}, "ground_state": {"method": "r²SCAN+rVV10", "program": "dft", "energy_above_hull_meV_per_atom": 123}, "notes_on_the_results": {"notes": ["Its volume ends 8% smaller than in the measured structure from which it began. The calculation leaves out thermal and zero-point expansion.", "The magnetic order is undecided, since the lowest states are too close to rank with confidence. One of them has opposed spins and no net moment, and the values are for another. The spins lie 7.1 Å or more apart and hardly couple, so they would be paramagnetic at all but the lowest temperatures.", "This is the lowest state found from nine collinear starts. With the full k-points, and relaxed only where that promised a gain, the best other state, in which the share of Co–Co pairs that are opposed is all at 7.07 Å, all at 9.20 Å and all at 10.98 Å, lies within 0.1 meV per Co of it.", "Other spin states of Co were relaxed from the one that is given, of a net 3 μB per Co, with any net moment held. They kept its symmetry, so another distortion could lower them. The state of 1 μB lies 301 meV per Co higher."]}}